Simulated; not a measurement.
{"formula": "AgIrF6", "space_group": "I-4m2", "property": "band gap", "method": {"name": "HSE06, without phonons or spin–orbit coupling", "program": "dft", "known_error": "In our one test on a magnet of a 4d or 5d metal HSE06's gap was about 2 eV wider than the measured one, and in 44 magnetic insulators of 3d metals it missed by 0.7 eV on average."}, "notes": ["Whether the gap is direct is judged in the zone of the magnetic cell, which is twice as large as the crystal's primitive cell and folds its bands.", "HSE06 with spin–orbit coupling isn't set up here for magnets.", "Spin–orbit coupling, which is left out, may change this gap.", "The remaining notes are on the crystal's structure and ground state.", "The ground state's two gaps alone don't show whether spin–orbit coupling has inverted the bands.", "The magnetic orders were compared without spin–orbit coupling, which is strong on Ir, and can change which is lowest.", "r²SCAN can choose the wrong magnetic order, or give one to a crystal that really has none."], "values": {"band_gap_eV": 2.0, "gap_type": "indirect", "least_direct_gap_eV": 2.1, "band_gap_with_spin_orbit_eV": null}, "structure": {"cell": {"a": 6.16, "c": 6.326}, "sites": [["Ag", "2a", 0, 0, 0], ["Ir", "2c", 0, 0.5, 0.25], ["F", "4f", 0, 0.5, 0.541], ["F", "8h", 0.2197, 0.7197, 0.25]], "relaxed_in": "r²SCAN", "starting_structure": "a calculated one from the Open Quantum Materials Database"}, "ground_state": {"method": "r²SCAN", "program": "dft", "energy_above_hull_meV_per_atom": 56, "band_gap_eV": 0.5, "band_gap_with_spin_orbit_eV": 0.23, "magnetic_order": "antiferromagnetic"}, "notes_on_the_results": {"notes": ["The remaining notes are on the crystal's structure and ground state.", "The crystal's relaxation began in space group F-43m with 8 atoms in the primitive cell, and didn't keep that symmetry.", "The crystal lies 56 meV per atom above another structure of this formula, one from OQMD in space group R-3."]}, "run_times": {"this_property": ["HSE06 single point (16 atoms, 32 k-points, spin-polarised): 35 s on 16 vCPUs (Intel Xeon)."]}}